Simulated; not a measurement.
{"formula": "SrAu11Sn", "space_group": "C2/m", "property": "electric field gradients and quadrupole couplings", "method": {"name": "r²SCAN", "program": "dft", "known_error": "These runs use's own PAW data, which differ from the ground state's."}, "notes": ["The gradients are for atoms at rest. Vzz is the tensor's principal value of largest size. A coupling is the size of eQVzz/h, for the isotope's tabulated quadrupole moment Q (Stone, IAEA, INDC(NDS)-0833, 2021). A site's number counts its element's sites in the structure's order.", "Spin–orbit coupling is left out, which can move the gradients at and beside Au and Sn. In our tests it moved some heavy elements' by next to nothing, and Bi's in Bi₂Se₃ by over half."], "caution": "Some of these results are doubtful; see the notes after them.", "structure": {"cell": {"a": 5.564, "b": 12.971, "c": 7.499, "beta": 107.54}, "sites": [["Sr", "2a", 0, 0, 0], ["Au", "2c", 0, 0, 0.5], ["Au", "4e", 0.25, 0.25, 0], ["Au", "8j", 0.0832, 0.3925, 0.212], ["Au", "8j", 0.1305, 0.1825, 0.3457], ["Sn", "2d", 0, 0.5, 0.5]], "relaxed_in": "r²SCAN", "starting_structure": "a calculated one from the Alexandria database"}, "values": {"sites": {"Sr": {"Vzz_1e21_V_per_m2": -1.17, "asymmetry": 0.68, "isotope": "87Sr", "quadrupole_coupling_size_MHz": 8.63, "highest_NQR_line_MHz": 1.38}, "Au1": {"Vzz_1e21_V_per_m2": -10.8, "asymmetry": 0.27, "Vzz_axis": "along b", "isotope": "197Au", "quadrupole_coupling_size_MHz": 142, "highest_NQR_line_MHz": 72.0}, "Au2": {"Vzz_1e21_V_per_m2": 22.0, "asymmetry": 0.75, "Vzz_axis": "at 71° to its shortest bond (to Au)", "isotope": "197Au", "quadrupole_coupling_size_MHz": 291, "highest_NQR_line_MHz": 159}, "Au3": {"Vzz_1e21_V_per_m2": -17.3, "asymmetry": 0.18, "Vzz_axis": "at 37° to its shortest bond (to Sn)", "isotope": "197Au", "quadrupole_coupling_size_MHz": 229, "highest_NQR_line_MHz": 115}, "Au4": {"Vzz_1e21_V_per_m2": -11.5, "asymmetry": 0.57, "Vzz_axis": "at 15° to its shortest bond (to Au)", "isotope": "197Au", "quadrupole_coupling_size_MHz": 152, "highest_NQR_line_MHz": 80.2}, "Sn": {"Vzz_1e21_V_per_m2": -13.4, "asymmetry": 0.63}}}, "ground_state": {"method": "r²SCAN", "program": "dft", "energy_above_hull_meV_per_atom": 35, "magnetic_order": "none"}, "notes_on_the_results": {"notes": ["By Löwdin's projections in the DFT code, Au2's d orbitals hold 9.74 electrons, and dxy + dx²−y² − (dxz + dyz)/2 − dz² is −0.01, with z along the axis of Vzz; Au3's d orbitals hold 9.73 electrons, and dxy + dx²−y² − (dxz + dyz)/2 − dz² is +0.05, with z along the axis of Vzz; Au4's d orbitals hold 9.79 electrons, and dxy + dx²−y² − (dxz + dyz)/2 − dz² is +0.02, with z along the axis of Vzz. These counts move charge from anions to cations, so they compare only between sites with like neighbours, and to about 0.03 electron. A positive imbalance makes Vzz more positive, but uneven p orbitals, which aren't counted, often outweigh it.", "The gradient at Au1, Au2, Au3 and Au4 is less sure than the known error says. Those of linear gold(I) were 11 to 38% too small, and those of square-planar gold(III) up to 1.9 mm/s off, most of all where the measured one is near zero.", "At Sr and Sn, a coarser mesh of k-points may change the gradient by up to a quarter, or by 0.04 × 10²¹ V/m² where it is small."]}, "run_times": {"this_property": ["r²SCAN single point with electric field gradients (13 atoms, 756 k-points): 61 s on 16 vCPUs (Intel Xeon).", "r²SCAN single point with electric field gradients on a coarser k-mesh as a check (13 atoms, 375 k-points): 3.1 min on 4 vCPUs (Intel Xeon).", "r²SCAN single point (13 atoms, 375 k-points): 42 s on 16 vCPUs (Intel Xeon).", "Together these used 40 vCPU-minutes."]}}